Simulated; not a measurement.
{"formula": "K2Np(PO4)2", "space_group": "P-3", "property": "effective masses", "method": {"name": "r²SCAN without spin–orbit coupling or phonons, as the bare bands' conductivity masses, averaged over each edge's carriers at 300 K", "program": "The DFT code and BoltzTraP2 26.3.1"}, "notes": ["A carrier's mass is the harmonic mean over directions.", "The distance to the next band is the least at one k-point, among the states within 0.1 eV of the edge.", "The masses are averaged over magnetic domains.", "The moments are held in their order, which a real crystal may have lost at 300 K. Another order, even of nearly the same energy, can halve or double a heavy mass.", "Values are capped at 50 mₑ. A heavier mass is only rough, and the interpolation's noise can make it far too light.", "In reality an actinide's 5f bands are much changed by spin–orbit coupling and by correlation, which are left out, so the figures for any edge that is made of them are only a rough guide.", "The remaining notes are on the crystal's structure and ground state.", "A partly filled 5f shell has several states in r²SCAN, and a calculation can end in one that is up to 0.1 eV per atom above the lowest, with another gap and another ranking of the magnetic orders.", "The ground state's moments on neptunium are the spins alone, without the orbital moments that spin–orbit coupling brings. The real moments on neptunium, and their order, may be quite different, or they may vanish.", "r²SCAN puts the filled 5f levels of neptunium too high and the empty ones too low, so the real gap may be much wider than r²SCAN's, as it was by 1.5 to 2 eV in our tests of three dioxides.", "With spin–orbit coupling a gap in r²SCAN is usually too narrow, so it needn't be nearer the real one than the gap without.", "r²SCAN can choose the wrong magnetic order, or give one to a crystal that really has none."], "caution": "Some of these results are doubtful; see the notes after them.", "structure": {"cell": {"a": 5.198, "c": 9.375}, "sites": [["K", "2d", "1/3", "2/3", 0.3562], ["Np", "1a", 0, 0, 0], ["P", "2d", "1/3", "2/3", 0.7973], ["O", "2d", "1/3", "2/3", 0.6361], ["O", "6g", 0.0689, 0.374, 0.8554]], "relaxed_in": "r²SCAN", "starting_structure": "a guess, made by putting other elements into another crystal's structure, and relaxing or resizing it with learned potentials"}, "values": {"electron_mass_mₑ": "over 50", "electron_masses_by_direction_mₑ": {"in the ab plane": "over 50", "along c": "over 50"}, "electron_density_of_states_mass_mₑ": 23, "effective_density_of_conduction_states_at_300_K_per_cm3": 2.8e+21, "distance_to_the_next_conduction_band_of_its_spin_eV": 0.07, "hole_mass_mₑ": 43, "hole_masses_by_direction_mₑ": {"in the ab plane": 29, "along c": "over 50"}, "hole_density_of_states_mass_mₑ": 24, "effective_density_of_valence_states_at_300_K_per_cm3": 3e+21, "distance_to_the_next_valence_band_of_its_spin_eV": 0.0}, "ground_state": {"method": "r²SCAN", "program": "dft", "energy_above_hull_meV_per_atom": 0, "magnetic_order": "antiferromagnetic", "kind_of_order_is_decided_in_this_method": false}, "notes_on_the_results": {"notes": ["Electrons: 280 mₑ in the ab plane and 1500 along c, with a harmonic mean of 390. Their density-of-states mass, with all bands and valleys, is 23.1 mₑ. At the edge's own wavevector, the next band of its spin lies 0.09 eV higher. Among the states within 0.1 eV of the edge, that vertical distance falls to about 0.07 eV.", "Holes: 29.2 mₑ in the ab plane and 1200 along c, with a harmonic mean of 43.3. Their density-of-states mass, with all bands and valleys, is 24.3 mₑ. At the edge's own wavevector, the next band of its spin lies 0.07 eV lower. Among the states within 0.1 eV of the edge, that vertical distance falls to zero.", "The gap of these bands, 1.99 eV, is well under HSE06's, 4.05, so their edges may be other states than the real ones, or have other shapes.", "The magnetic cell is twice as large as the crystal's primitive cell. That folds the bands, so the next band can be the same one, brought from another wavevector.", "The remaining notes are on the crystal's structure and ground state.", "The magnetic order is undecided, since the states that were compared may fill their orbitals differently."], "on_the_method": {"known_error": "We have no test on magnets or on bands as narrow as its electrons' and holes', whose masses depend strongly on the functional, and whose real carriers often hop as small polarons."}}, "run_times": {"this_property": ["r²SCAN single point with band energies, 5 runs (26 atoms, 80 k-points, spin-polarised): from 2.3 min (bands at 68 k-points) to 3.8 min (bands at 320 k-points) on 16 vCPUs (Intel Xeon), summing to 15 min.", "BoltzTraP2, band interpolation and Boltzmann transport (26 atoms, 16 bands, 84 irreducible k-points): 4 s on 4 vCPUs (AMD EPYC).", "Together these used 3.9 vCPU-hours."]}}